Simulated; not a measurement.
{"material": "A free film of polar orthorhombic (Pca2₁) ZrO2 with (010) faces, 2 layers of cations thick, at its crystal's own lattice, with 2 × (H2O taken up) on each face of the cell", "series": ["A free film of polar orthorhombic (Pca2₁) ZrO2 with (010) faces, 2 layers of cations thick, at its crystal's own lattice, with both faces ended alike. What changes is the ending.", "A free film of polar orthorhombic (Pca2₁) ZrO2 with (010) faces, at its crystal's own lattice, with 2 × (H2O taken up) on each face of the cell. What changes is the thickness.", "A free film of a compound in the phase polar orthorhombic (Pca2₁) with (010) faces, 2 layers of cations thick, at its crystal's own lattice, with 2 × (H2O taken up) on each face of the cell. What changes is the compound.", "A free film of ZrO2 with faces that come from the fluorite cube's {100}, 2 layers of cations thick, at its crystal's own lattice, with 2 × (H2O taken up) on each face of the cell. What changes is the phase and its face."], "method": "Plane-wave PAW DFT in VASP 6.6.1, with static nuclei and a 600 eV cutoff, on a neutral periodic film of Zr4O12H8 with 14 Å of vacuum and a dipole correction. It was cut from the crystal's r²SCAN+rVV10 structure (indexed on a cell of 5.273, 5.062 and 5.085 Å at 90.0°, 90.0° and 90.0°), with a face of 5.085 × 5.273 Å at 90.0°. Energies are on a 2×2 k-mesh that is shifted off Γ. Levels are on a 2×2 one with Γ, which can miss a band's edge, and so are HSE06's energies, as differences from r²SCAN+rVV10's. One-shot HSE06 is HSE06's energy and levels on r²SCAN+rVV10's orbitals, without self-consistency. There is no vibrational energy, substrate or electrode. The learned potential PET-MAD, with an electrostatic term of ours, relaxed 543 arrangements of a face on 1 cut of the crystal, with the inside held, and then 48 whole films. It also relaxed 10 starts made from the forms that like films take at another thickness or strain, in a smaller cell or in a like compound. With steps from PET-MAD, r²SCAN+rVV10 relaxed 7 structures, and this is the lowest that keeps the phase. The others ended -0.04, +0.04, +0.08, -0.09, -0.37 and -0.37 eV from it. No larger cell was searched, and no other phase unless this film or a like one fell into it. Every atom was free, with no symmetry. The other functionals' values are single points on that structure and on its crystal's. By our own marks, a film keeps its phase if at most a twentieth of its middle layers' bonds break, as few are new, and as vectors they lie within 0.35 Å of the crystal's on average. A bond that moves by over 1.2 Å counts as broken. Though they pass these marks, we count 2 of its relaxed structures as having left the phase, since the symmetry, within 0.2 Å and apart from any hydrogen, forbids a polarisation along the crystal's.", "known_errors": ["r²SCAN+rVV10's adsorption energies of water, with no vibrations, against 10 heats measured on oxides' powders: 39% off on average (our mark is 25%), and 10 are too large in size; the changes between them are 59% off (mark 50%), and 26 of 33 go the right way. This missed our marks.", "r²SCAN+rVV10's adsorption energies of water and ammonia, with no vibrations, against 6 from thermal desorption off single faces of TiO2 and MgO: 24% off on average (our mark is 25%), and 5 are too large in size; the changes between them are 40% off (mark 50%), and 6 of 6 go the right way. This met our marks.", "r²SCAN+rVV10's surface energies with water, against 7 measured on powders: 62% off on average (our mark is 25%), and 0 are too large in size; the changes between them are 92% off (mark 50%), and 13 of 17 go the right way. This missed our marks.", "The crystals' ionisation energies in HSE06, one-shot or self-consistent, against 9 from photoemission on oxides and GaN: 7% off on average (our mark is 10%), and 3 are too large in size; the changes between them are 71% off (mark 50%), and 24 of 27 go the right way. This missed our marks.", "A search with twice the effort, from another seed, found a lower form, by over 0.02 J/m², in 3 of 34 films with an ending or moved ions that keep their phase. The largest gain was 0.09 J/m², or 8% of their mean surface energy.", "The records give the forms so found, but a film with no such start may have missed as much.", "With hydrogen on the faces, the levels depend on which of several nearly tied arrangements is lowest. In 33 of our first 94 watered films with several forms, those within 0.1 eV of each other differed by over 0.5 eV in the vacuum's step, and by up to 1.9 eV, or 30% of an ionisation energy.", "In PBEsol, Quantum ESPRESSO's energies for each area differ from VASP's by 1.1% on average, in 82 of our bare films.", "On average over the 319 of our bare ZrO2 films that had both, one-shot HSE06 differs from self-consistent HSE06 by 0.2% in the energy for each area, +0.05 eV (+0.6%) in the ionisation energy and +0.12 eV (+2.4%) in the gap."], "doubts": ["Some of these results are doubtful; see the notes after them."], "thickness_at_the_crystal's_density_nm": 0.51, "r²SCAN+rVV10_phase": "Of the 16 bonds that its middle has as cut, it has broken 0, and it has made 0 new. As vectors they lie 0.08 Å from the crystal's. The coordination there is 6.7. So it keeps its phase. It is only metastable, as another film that was found lies 0.37 eV a cell (93 meV per cation) lower in r²SCAN+rVV10, at the same lattice. Of the 12 bonds that that one's middle has as cut, it has broken 2, and it has made 2 new. As vectors they lie 0.78 Å from the crystal's. The coordination there is 6.7. So it has left its phase, as it was cut.", "energies": {"about": "The film's energy over that of its crystal and the gases, for the area of its two faces, so it's their mean. The cell takes up 4 H2O, as free molecules at 0 K.", "surface_energy_J_per_m2": {"r²SCAN+rVV10": -0.094, "r²SCAN": -0.126, "PBEsol": -0.139, "LDA": -0.415, "one-shot HSE06": -0.02, "HSE06": -0.024}, "the_compound's_usual_phase": "monoclinic (P2₁/c)", "the_film's_energy_over_that_phase's_crystal_and_the_gases_meV_per_cation": {"r²SCAN+rVV10": -44.0, "r²SCAN": -55.2, "PBEsol": -64.2, "LDA": -307.4, "one-shot HSE06": 45.8, "HSE06": 42.5}, "its_own_crystal's_part_of_that_meV_per_cation": {"r²SCAN+rVV10": 34.8, "r²SCAN": 50.0, "PBEsol": 52.3, "LDA": 40.1, "one-shot HSE06": 62.4, "HSE06": 62.7}, "coverage": "7.46 × (H2O taken up) per nm²", "energy_of_the_change_from_the_bare_film_eV": {"for": "each (H2O taken up)", "r²SCAN+rVV10": -1.714, "r²SCAN": -1.557, "PBEsol": -1.438, "LDA": -1.853, "one-shot HSE06": -1.359, "HSE06": -1.36, "methods_agree_on_the_sign": "yes"}}, "r²SCAN+rVV10_stress": {"about": "The film's stress beyond its crystal's, as the mean of its two faces. It's positive where a face would shrink, and x is along the cell's first axis.", "surface_stress_N_per_m": {"xx": -0.76, "yy": -1.58, "xy": 0.0}}, "levels_eV": {"the_top's_vacuum_over_the_bottom's": {"r²SCAN+rVV10": 0.0, "r²SCAN": 0.0, "PBEsol": 0.0, "LDA": 0.0, "HSE06": 0.0}, "about_the_edges": "Against the vacuum beside each face. The film's own edges are its last filled and first empty levels, wherever in the film they lie. The crystal's edges are those of the bulk, placed by the mean potential at the middle layers' cations, so they leave out surface states and confinement.", "the_film's_own_edges": {"r²SCAN+rVV10": {"top": {"ionisation_energy": 7.23, "electron_affinity": 2.13}, "bottom": {"ionisation_energy": 7.23, "electron_affinity": 2.13}, "gap": 5.1}, "one-shot HSE06": {"top": {"ionisation_energy": 8.08, "electron_affinity": 1.64}, "bottom": {"ionisation_energy": 8.08, "electron_affinity": 1.64}, "gap": 6.44}, "HSE06": {"top": {"ionisation_energy": 8.07, "electron_affinity": 1.76}, "bottom": {"ionisation_energy": 8.08, "electron_affinity": 1.76}, "gap": 6.32}}, "the_crystal's_edges": {"r²SCAN+rVV10": {"top": {"ionisation_energy": 7.01, "electron_affinity": 2.62}, "bottom": {"ionisation_energy": 7.01, "electron_affinity": 2.62}, "gap": 4.38}, "one-shot HSE06": {"top": {"ionisation_energy": 7.76, "electron_affinity": 2.14}, "bottom": {"ionisation_energy": 7.76, "electron_affinity": 2.14}, "gap": 5.61}, "HSE06": {"top": {"ionisation_energy": 7.81, "electron_affinity": 2.3}, "bottom": {"ionisation_energy": 7.81, "electron_affinity": 2.3}, "gap": 5.51}}, "change_in_the_crystal's_ionisation_energy_from_the_bare_film_as_the_faces'_mean": {"r²SCAN+rVV10": -0.26, "one-shot HSE06": -0.27, "HSE06": -0.24, "methods_agree_on_the_sign": "yes"}}, "r²SCAN+rVV10_structure": {"about": "Coordinations are Hoppe's effective ones, with their weighted bond lengths. An anion's charge is Bader's, with its hydrogens'. A face's anions are those down to 1.2 Å under its outer layer of cations.", "space_group_within_0.05_A": "Pca2_1", "its_cut_leaves_two_like_faces": true, "the_crystal": {"coordination": 6.8, "bond_A": 2.148, "bader_charge_e": 2.68, "anions": ["4 O on 3 cations at 2.12 Å, -1.33 e", "4 O on 4 cations at 2.19 Å, -1.35 e"]}, "layers_of_cations_from_the_top": {"coordination": [6.7, 6.7], "bond_A": [2.14, 2.14], "bader_charge_e": [2.69, 2.69]}, "spacings_between_them_A": [2.323], "their_changes_from_the_crystal's_percent": [-1.5], "each_face's_anions_and_any_foreign_ones_inside": {"top": ["2 O on 4 cations at 2.18 Å, -1.34 e", "2 OH on 1 cation at 2.00 Å, -0.66 e", "2 OH on 2 cations at 2.18 Å, -0.69 e"], "bottom": ["2 O on 4 cations at 2.18 Å, -1.34 e", "2 OH on 1 cation at 2.00 Å, -0.66 e", "2 OH on 2 cations at 2.18 Å, -0.69 e"]}, "cell_A": [[5.085, 0.0, 0.0], [0.0, 5.273, 0.0], [0.0, 0.0, 20.5]], "fractional_positions": {"H": "0.0209 0.2995 0.6577; 0.5213 0.1908 0.6577; 0.6491 0.5866 0.6451; 0.1497 0.9042 0.6450; 0.1496 0.4038 0.3549; 0.6492 0.0865 0.3548; 0.5213 0.6908 0.3423; 0.0210 0.7995 0.3423", "O": "0.1915 0.3700 0.6457; 0.6918 0.1200 0.6457; 0.6237 0.6167 0.5993; 0.1238 0.8731 0.5992; 0.4864 0.2485 0.5101; 0.9864 0.2410 0.5101; 0.9864 0.7410 0.4899; 0.4864 0.7485 0.4899; 0.1238 0.3731 0.4007; 0.6237 0.1166 0.4007; 0.6918 0.6200 0.3543; 0.1917 0.8701 0.3542", "Zr": "0.7369 0.9709 0.5566; 0.2369 0.5184 0.5566; 0.2369 0.0185 0.4433; 0.7369 0.4709 0.4433"}}, "notes_on_the_results": {"doubts": ["Any faces with which it leaves its phase are passed over, so its faces needn't be those that it has at other thicknesses.", "The bare film that its change counts from is only metastable, 0.40 J/m² over one that has left the phase, in r²SCAN+rVV10.", "It's so thin that its middle lacks one of the crystal's sorts of anion, so our marks don't show whether it keeps the crystal's polarisation, and no shift is given.", "No barrier towards the lower film was calculated, so this one may only rest on a shoulder on the way there."]}, "run_times": ["a crystal's r²SCAN+rVV10 relaxation in VASP, with steps from PET-MAD, 10 runs (12 to 24 atoms): 274 to 1,537 s each on 16 vCPUs (AMD EPYC, Intel Xeon).", "a search of the faces with the learned potential PET-MAD, 5 runs (12 to 24 atoms): 71 to 228 s each on 16 vCPUs (AMD EPYC, Intel Xeon).", "a film's r²SCAN+rVV10 relaxation in VASP, with steps from PET-MAD, 6 runs (12 atoms): 130 to 1,340 s each on 8 vCPUs (AMD EPYC, Intel Xeon).", "a film's r²SCAN+rVV10 relaxation in VASP, with steps from PET-MAD, 7 runs (24 atoms): 160 to 582 s each on 16 vCPUs (AMD EPYC, Intel Xeon).", "relaxations with the learned potential PET-MAD, 8 runs (12 to 24 atoms): 19 to 38 s each on 8 vCPUs (AMD EPYC).", "a film's single points in VASP, in r²SCAN+rVV10, r²SCAN, PBEsol and the LDA, with Bader's charges by critic2 (24 atoms): 163 s on 16 vCPUs (AMD EPYC).", "a film's one-shot HSE06 single point in VASP, after one in r²SCAN+rVV10, 2 runs (12 to 24 atoms): 77 to 118 s each on 16 vCPUs (AMD EPYC, Intel Xeon).", "a film's HSE06 single point in VASP, after one in r²SCAN+rVV10, 2 runs (12 to 24 atoms): 273 to 516 s each on 16 vCPUs (AMD EPYC, Intel Xeon).", "a crystal's single points in VASP, in r²SCAN+rVV10, r²SCAN, PBEsol and the LDA, with Bader's charges by critic2 (12 atoms): 230 s on 8 vCPUs (AMD EPYC).", "a crystal's one-shot HSE06 single point in VASP, after one in r²SCAN+rVV10, 3 runs (12 atoms): 86 to 197 s each on 8 vCPUs (AMD EPYC).", "a crystal's HSE06 single point in VASP, after one in r²SCAN+rVV10 (12 atoms): 710 s on 16 vCPUs (Intel Xeon).", "a crystal's single points in VASP, in r²SCAN+rVV10, r²SCAN, PBEsol and the LDA, with Bader's charges by critic2, 2 runs (12 atoms): 179 to 240 s each on 16 vCPUs (AMD EPYC).", "a crystal's HSE06 single point in VASP, after one in r²SCAN+rVV10, 2 runs (12 atoms): 1,148 to 1,197 s each on 32 vCPUs (AMD EPYC).", "a film's single points in VASP, in r²SCAN+rVV10, r²SCAN, PBEsol and the LDA, with Bader's charges by critic2 (12 atoms): 192 s on 8 vCPUs (AMD EPYC).", "a molecule's r²SCAN+rVV10 relaxation in VASP, and its single points in the other functionals (3 atoms): 457 s on 16 vCPUs (AMD EPYC).", "a crystal's r²SCAN+rVV10 relaxation in VASP, with steps from PET-MAD, 2 runs (12 atoms): 330 to 446 s each on 8 vCPUs (Intel Xeon)."]}